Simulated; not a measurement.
{"formula": "CuMgMn3O8", "space_group": "C2/m", "property": "relaxed structure and formation energy", "method": {"name": "r²SCAN+U (U = 1.7 eV on Mn)", "program": "dft", "known_error": "On oxides and halides with a U in our tests, it missed measured formation enthalpies by 0.03 eV per atom and volumes by 1% on average. Its competing phases and elements may have used any of our builds. Put on one zero, their energies agreed within 0.13 meV per atom in nine of ten, but about one magnetic run in fifty ended in another state."}, "notes": ["A learned potential took the relaxation's first steps, and DFT finished it. No distortion of lower symmetry was looked for, except any that an order of spins or orbitals brings, so the crystal may be unstable against one.", "The hull is built from a list of measured and predicted phases of these elements, in the same method. Most of those were relaxed by a learned potential and then loosely by DFT, which in a few left the potential's cell as it was.", "The energies of the metals with a U, and of O₂, F₂ and Cl₂, each have a shift that is fitted to measured formation enthalpies.", "A label such as Mn1 counts that element's sites, in the structure's order.", "The formation energy is relative to fcc Cu, hcp Mg, Mn's fitted energy and O₂'s fitted energy.", "r²SCAN binds monovalent Cu in oxides too weakly against divalent Cu and the metal, by about 0.1 eV for each Cu atom in our test against measurement. So it makes Cu₂O unstable against CuO and Cu, though the real one is stable.", "r²SCAN+U can choose the wrong magnetic order, or give one to a crystal that really has none."], "caution": "Some of these results are doubtful; see the notes after them.", "values": {"formation_energy_eV_per_atom": -1.807, "energy_above_hull_meV_per_atom": 93, "band_gap_eV": 0.76, "gap_is_direct": false, "least_direct_gap_eV": 1.14, "density_g_per_cm3": 4.49, "volume_Å3_per_atom": 10.83, "magnetic_order": "ferrimagnetic", "kind_of_order_is_decided_in_this_method": true, "net_moment_μB_per_formula_unit": 8.0, "dimensions_of_bonding": 3, "is_polar": false, "nearest_neighbours_Å": {"Mn–O": 1.9, "Cu–O": 1.97, "Mg–O": 2.04}, "neighbours": {"Cu": "6 O (4 at 1.97 and 2 at 2.01 Å) [CuO₆ octahedron, angles 80 to 100°]", "Mg": "6 O (2 at 2.04 and 4 at 2.11 Å) [MgO₆ octahedron, angles 81 to 99°]", "Mn1": "6 O (4 at 1.95 and 2 at 2.31 Å) [MnO₆ octahedron, uneven bonds, angles 78 to 102°]", "Mn2": "6 O (4 at 1.90 and 2 at 1.92 Å) [MnO₆ octahedron, angles 82 to 98°]", "O1": "2 Mn at 1.90 Å and 1 Cu at 2.01 Å", "O2": "3 Mn (2 at 1.90 and 1 at 2.31 Å) and 1 Mg at 2.04 Å", "O3": "2 Mn at 1.92 and 1.95 Å, 1 Cu at 1.97 Å and 1 Mg at 2.11 Å"}, "shortest_distances_of_other_pairs_Å": {"Cu–Mn": 2.84, "Cu–Mg": 2.86, "Mn–Mn": 2.86, "Mg–Mn": 2.93}, "lowest_mixture_of_other_formulas": [{"formula": "Mg2Mn3O8", "space_group": "R-3m", "share_of_atoms": 0.5, "formation_energy_eV_per_atom": -2.27, "structure_is_by_analogy": true}, {"formula": "MnO2", "space_group": "P4_2/mnm", "share_of_atoms": 0.346, "formation_energy_eV_per_atom": -1.836, "structure_is_from": "the Materials Project"}, {"formula": "CuO", "space_group": "C2/c", "share_of_atoms": 0.154, "formation_energy_eV_per_atom": -0.845, "structure_is_from": "the Materials Project"}], "energy_above_that_mixture_meV_per_atom": 93}, "structure": {"cell": {"a": 10.244, "b": 5.717, "c": 5.675, "beta": 122.13}, "sites": [["Cu", "2a", 0, 0, 0], ["Mg", "2b", 0, 0.5, 0], ["Mn", "2c", 0, 0, 0.5], ["Mn", "4e", 0.25, 0.25, 0], ["O", "4i", 0.2315, 0, 0.2021], ["O", "4i", 0.2647, 0, 0.7956], ["O", "8j", 0.0296, 0.2318, 0.7757]], "relaxed_in": "r²SCAN+U (U = 1.7 eV on Mn)", "before_relaxation": {"source": "a calculated one from the Materials Project", "space_group": "C2/m", "cell": {"a": 10.424, "b": 5.827, "c": 5.787, "beta": 122.57}, "sites": [["Cu", "2a", 0, 0, 0], ["Mg", "2b", 0, 0.5, 0], ["Mn", "2c", 0, 0, 0.5], ["Mn", "4e", 0.25, 0.25, 0], ["O", "4i", 0.2329, 0, 0.2026], ["O", "4i", 0.2644, 0, 0.7957], ["O", "8j", 0.0286, 0.2319, 0.7751]]}}, "notes_on_the_results": {"notes": ["Through its 6 O, Cu shares edges with 2 Mg and 6 Mn. Through its 6 O, Mg shares edges with 2 Cu and 4 Mn, and corners with 6 Mn. Through its 6 O, Mn1 shares edges with 2 Cu and 4 Mn, and corners with 6 Mg. Through its 6 O, Mn2 shares edges with 2 Cu, 2 Mg and 4 Mn.", "Another structure of this formula, one from the Materials Project in space group Cm, lies 25 meV per atom below the crystal. That structure has a formation energy of −1.832 eV per atom and 10.8 Å³ per atom, and is listed with 13 atoms in its primitive cell. On its own mesh of k-points, that structure's gap is 0.6 eV in r²SCAN+U (a full calculation may find another magnetic order, and a gap that differs by about 1 eV).", "Occupations of the d shells' natural orbitals, out of 1 for each spin, with U = 1.7 eV on Mn: Mn1, majority 0.99 × 3, 0.98, 0.47 and minority 0.23, 0.13, 0.09, 0.06, 0.05; Mn2, majority 0.99 × 3, 0.52, 0.50 and minority 0.34, 0.31, 0.13, 0.11, 0.10.", "The electrons with a U may settle in several states, and this is the lowest that a search found in this cell.", "The band gap is indirect, from Γ to the zone-boundary point k = (0.5, 0.5, −0.5). Both edges of the gap belong to the majority spin. The least direct gap within one spin lies at the zone-boundary point k = (1, 0, −0.5). Here k is in the reciprocal axes of the conventional cell.", "The crystal has moments on Cu, which has no U, and in our tests on such compounds the gap in r²SCAN+U was typically a third of HSE06's."]}, "run_times": {"relaxation_and_ground_state": ["The learned potential PET-OMat, first guess at the structure, which DFT may not use (13 atoms): 8 s on 4 vCPUs (AMD EPYC).", "r²SCAN+U single point, 14 runs (13 atoms, spin-polarised): from 6 s (96 k-points, light settings) to 20 s (4×4×4 k-mesh) on 4 vCPUs, summing to 2.0 min.", "r²SCAN+U single point, 14 runs (spin-polarised): from 7 s (26 atoms, 48 k-points, light settings) to 27 s (26 atoms, 50 k-points, light settings) on 16 vCPUs, summing to 3.5 min.", "r²SCAN+U search for the lowest filling of the orbitals, 2 runs (13 atoms, 16 k-points, spin-polarised, light settings): 6 to 12 s each on 4 vCPUs (AMD EPYC).", "r²SCAN+U relaxation, 2 runs (13 atoms, 5×5×5 k-mesh, spin-polarised): 9 s (5 steps) and 10 s (6 steps) on 16 vCPUs.", "r²SCAN+U single point with band energies, 3 runs (13 atoms, 300 k-points, spin-polarised): from 15 s (bands at 15 k-points) to 29 s (bands at 32 k-points) on 16 vCPUs, summing to 62 s.", "Together these used 88 vCPU-minutes."]}}